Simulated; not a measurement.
{"formula": "C15H11NOS2", "space_group": "P-1", "property": "spin–orbit splittings at the band edges", "method": {"name": "r²SCAN with spin–orbit coupling", "program": "dft", "known_error": "In our tests on 11 semiconductors with no atom heavier than tellurium, r²SCAN's split-off energies were typically 5% under the measured ones (in Carrier and Wei, arXiv:cond-mat/0403409), while its gaps are usually too narrow, and its spin splittings have had only one test against measurement (Sakano et al., arXiv:1205.3005)."}, "notes": ["The bands, and so the gap, were made self-consistent with spin–orbit coupling, with no atom moved.", "The crystal has an inversion, which with time reversal keeps every level twofold, so no band's spins are split.", "Coordinates of k are in the reciprocal axes of the conventional cell.", "The remaining notes are on the crystal's structure and ground state.", "In a crystal of molecules, the gap in r²SCAN+rVV10 was typically 35 to 45% narrower than by G₀W₀ in our tests."], "structure": {"cell": {"a": 5.542, "b": 9.475, "c": 12.05, "alpha": 85.32, "beta": 88.01, "gamma": 85.29}, "sites": [["C", "2i", 0.0169, 0.201, 0.4017], ["C", "2i", 0.0219, 0.3331, 0.4615], ["C", "2i", 0.0248, 0.9485, 0.2957], ["C", "2i", 0.1744, 0.0099, 0.6374], ["C", "2i", 0.1777, 0.8839, 0.5856], ["C", "2i", 0.2135, 0.1583, 0.3331], ["C", "2i", 0.2181, 0.0342, 0.2796], ["C", "2i", 0.2845, 0.3256, 0.0166], ["C", "2i", 0.2703, 0.7599, 0.877], ["C", "2i", 0.3, 0.6996, 0.2731], ["C", "2i", 0.3626, 0.4026, 0.1013], ["C", "2i", 0.3652, 0.569, 0.2172], ["C", "2i", 0.3511, 0.8341, 0.9608], ["C", "2i", 0.4295, 0.2084, 0.9866], ["C", "2i", 0.414, 0.6407, 0.8469], ["H", "2i", 0.0936, 0.4187, 0.4071], ["H", "2i", 0.14, 0.3144, 0.5332], ["H", "2i", 0.1583, 0.6307, 0.5083], ["H", "2i", 0.1162, 0.3599, 0.9755], ["H", "2i", 0.1006, 0.7923, 0.837], ["H", "2i", 0.3246, 0.0766, 0.6253], ["H", "2i", 0.2409, 0.9257, 0.9876], ["H", "2i", 0.3304, 0.8531, 0.5316], ["H", "2i", 0.3656, 0.2235, 0.3216], ["H", "2i", 0.3712, 0.0041, 0.2257], ["H", "2i", 0.3745, 0.149, 0.9199], ["O", "2i", 0.4282, 0.7388, 0.3425], ["N", "2i", 0.2423, 0.5216, 0.1401], ["S", "2i", 0.0248, 0.7914, 0.2261], ["S", "2i", 0.3613, 0.5261, 0.7483]], "relaxed_in": "r²SCAN+rVV10", "starting_structure": "a measured one from the Crystallography Open Database"}, "values": {"r²SCAN_gap_without_the_coupling_eV": 2.34, "r²SCAN_gap_with_the_coupling_eV": 2.34, "valence_top_at": "near k = (0.37, 0.17, 0.17)", "conduction_bottom_at": "near k = (0.52, 0.44, 0.21)", "valence_spin_splitting_meV": 0, "valence_spin_splitting_coefficient_α_eV_Å": 0, "conduction_spin_splitting_meV": 0, "conduction_spin_splitting_coefficient_α_eV_Å": 0}, "ground_state": {"method": "r²SCAN+rVV10", "program": "dft", "energy_above_hull_meV_per_atom": 196, "magnetic_order": "none"}, "notes_on_the_results": {"notes": ["Without the coupling, neither edge is a threefold level that lies clear of the other bands, so no split-off energy is given.", "The remaining notes are on the crystal's structure and ground state.", "Its volume ends 8% smaller than in the measured structure from which it began. The calculation leaves out thermal and zero-point expansion."]}, "run_times": {"this_property": ["r²SCAN single point, 2 runs (60 atoms): 11 s (16 k-points) and 36 s (64 k-points) on 16 vCPUs (Intel Xeon).", "r²SCAN single point with band energies, 2 runs (60 atoms, 16 k-points): 30 s (bands at 51 k-points) and 36 s (bands at 81 k-points) on 16 vCPUs (Intel Xeon).", "r²SCAN+SOC single point with band energies (60 atoms, 16 k-points, with a search for the band edges over many further k-points): 43 s on 16 vCPUs (Intel Xeon).", "Together these used 42 vCPU-minutes."]}}